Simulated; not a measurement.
{"formula": "Sr3Pd4In2", "space_group": "C2/m", "property": "optical response and colour of a metal", "method": {"name": "r²SCAN", "program": "dft", "known_error": "In our tests on 21 metals, its reflectance near 633 nm missed the measured one by 4 percentage points in the median, but by 19 to 28 in copper, TiN and AuAl₂, and in an earlier test by 38 in VN."}, "notes": ["The spectrum is that of independent particles, without local fields or spin–orbit coupling. The free electrons' damping isn't calculated, but taken as 0.1 eV. The transitions between bands are smeared by 0.1 eV, and their lifetimes, which would smooth peaks and dips, are left out.", "A reflectance is a flat surface's at normal incidence, and the colour is that of its mirror reflection in daylight. They and ε are means over polarisations. The film is free-standing and has that mean ε, and the sunlight is AM1.5G. The sphere is far smaller than the wavelength, and a value for a range is a mean over photon energy.", "The lowest plasmon is taken as the first energy at which ε₁ rises through zero with an ε₂ under 2, or under 5 if that zero is sharp. The strongest peak of energy loss can lie far higher."], "structure": {"cell": {"a": 11.066, "b": 4.574, "c": 9.047, "beta": 98.92}, "sites": [["Sr", "2a", 0, 0, 0], ["Sr", "4i", 0.3758, 0, 0.6163], ["Pd", "4i", 0.087, 0, 0.6355], ["Pd", "4i", 0.267, 0, 0.9137], ["In", "4i", 0.3197, 0, 0.2193]], "relaxed_in": "r²SCAN", "starting_structure": "a calculated one from the Alexandria database"}, "values": {"unscreened_plasma_energy_of_free_electrons_eV": 4.27, "least_unscreened_plasma_energy_over_polarisations_eV": 2.65, "polarisation_of_plasmon_and_onset": "in the direction in which the crystal conducts best", "lowest_plasmon_eV": 6.54, "interband_onset_eV": null, "reflectance_percent": {"450 nm": 45, "550 nm": 55, "633 nm": 59, "650 nm": 60}, "permittivity_at_633_nm": {"ε1": -5.2, "ε2": 8.1}, "interband_ε2": {"0.5 eV": 75, "0.75 eV": 47, "1 eV": 26, "1.25 eV": 14, "1.5 eV": 9.4, "2 eV": 7.9, "3 eV": 5.7, "5 eV": 3.7}, "plasmonic_quality_−ε1/ε2_at_633_nm": 0.65, "colour_CIELAB": {"L*": 79, "a*": 1, "b*": 10, "C*": 10}, "sunlight_absorbed_by_an_opaque_piece_percent": 37, "daylight_through_a_10_nm_film_percent": 47, "width_of_hyperbolic_range_eV": 0.0, "absorption_of_a_small_sphere_in_water_um2_per_um3": {"400 to 700 nm": 33, "700 to 1350 nm": 6.3}, "mean_interband_ε2_from_800_to_2500_nm": 30}, "ground_state": {"method": "r²SCAN", "program": "dft", "energy_above_hull_meV_per_atom": 11, "magnetic_order": "none"}, "notes_on_the_results": {"notes": ["The free electrons' plasma energy is 4.27 eV (5.7 along b, 3.9 at 31° from c and 2.7 at 22° from a). The plasmon is given for light polarised in the direction in which the crystal conducts best. With the transitions between bands, the lowest plasmon lies at 6.54 eV, where that polarisation's ε₁ rises through zero and ε₂, with the free electrons' part, is 1.9.", "For light polarised in the direction in which the crystal conducts best, the ε₂ of the transitions between bands is already over 1 at 0.3 eV, the lowest energy that is looked at, so no onset is given. A clear window, in which it stays under 1 just above the plasmon, is looked for only where the plasmon lies under 5 eV.", "At 633 nm, by axis, ε is −11 + 6.0i along b, −7.1 + 8.6i at 24° from c and 2.1 + 9.7i at 15° from a. Depending on the polarisation, the reflectance runs from 38 to 76%, a contrast of 38 points.", "The absorption of a small sphere of it in water has no strong, clear peak between 0.5 and 5 eV, but rises to 84 μm² per μm³ by 5 eV. The sphere's plasmon needs ε₁ near −3.5 and a small ε₂.", "From 1.49 eV to 4.57 eV, ε₁ is negative for one polarisation and positive for another, and that is the widest of several such stretches. But to count as hyperbolic it has to be larger in size than ε₂ in both, and no such range is 0.05 eV wide. Within that stretch it comes nearest at 3.44 eV, where ε is −2.5 + 5.4i at 35° from c and 2.5 + 6.4i at 26° from a."]}, "run_times": {"this_property": ["r²SCAN single point with independent-particle optics (9 atoms, 288 k-points, 98 empty bands, k·p interpolation between the k-points): 67 min on 4 vCPUs (AMD EPYC)."]}}